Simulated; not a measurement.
{"formula": "Dy5Tl3", "space_group": "P6_3/mcm", "property": "surface energy and work function", "of": {"face": "(1 0 -1 0)", "terminations": ["Dy, with Dy at 0.75 Å and Tl at 1.29 Å beneath it as cut", "DyTl, with Dy at 1.84 Å beneath it as cut"]}, "method": {"name": "r²SCAN on a slab", "program": "our DFT code", "known_error": "In our r²SCAN tests, work functions were 0.2 eV too low on average and up to 0.7 (37 faces of 16 crystals), and five elements' mean surface energies within 21% of measurement; compounds' are untested."}, "notes": ["The surface stress is rough: in our test on one face of a metal, it went from 0.8 to 1.9 N/m with the mesh and the thickness.", "The cut breaks 20.2 Dy–Dy (3.67 to 3.94 Å) and 13.5 Dy–Tl (3.14 to 3.19 Å) bonds per nm², for the two new faces together.", "The slab's two sides differ, so its energy and stress are their means, and any pair of numbers is in the order of the terminations.", "The slab is bare and stoichiometric. A learned potential (PET-OMat) chose its cut and starting positions, from which r²SCAN relaxed it, with its middle held. A reconstruction may have been missed, and no other thickness was tried.", "The values leave out spin–orbit coupling.", "The remaining notes are on the crystal's structure and ground state.", "Dy is calculated as trivalent, with its 4f electrons held in the core, so their moment and levels are left out. Its PAW file is pslibrary's, regenerated with an added f projector that was set by agreement with VASP.", "The ground state's values with spin–orbit coupling are our DFT code's without it, plus the changes that VASP finds in r²SCAN, since our DFT code can't add it with our PAW files that hold 4f electrons in the core."], "structure": {"cell": {"a": 8.959, "c": 6.639}, "sites": [["Dy", "4d", "1/3", "2/3", 0], ["Dy", "6g", 0.2367, 0, 0.25], ["Tl", "6g", 0.5976, 0, 0.25]], "relaxed_in": "r²SCAN", "starting_structure": "a calculated one from the Materials Project", "slab": {"atoms": 32, "thickness_A": 15.5, "surface_cell": {"a": 6.64, "b": 8.96, "gamma": 90.0}}}, "values": {"mean_surface_energy_J_per_m2": 1.09, "work_function_eV": [3.11, 3.57], "mean_tensile_surface_stress_averaged_over_directions_N_per_m": 0.5, "outer_atoms_move_out_from_slab_middle_A": [{"Dy": -0.29}, {"Tl": 0.1, "Dy": -0.02}]}, "ground_state": {"method": "r²SCAN", "program": "our DFT code", "energy_above_hull_meV_per_atom": 15, "magnetic_order_without_4f_moments": "none"}, "notes_on_the_results": {"notes": ["Another cut of this face gives 1.2 J/m².", "The remaining notes are on the crystal's structure and ground state.", "Its lanthanide's own metal may have a lower magnetic order or stacking than we have counted, which could raise the energy above the hull slightly.", "In r²SCAN the crystal came out without moments, but a metal with much Dy can have a lower state with weak 5d moments, as the element has. The crystal's height above the hull, if any, would then be slightly too high."]}, "run_times": {"this_property": ["The learned potential PET-OMat, first guess at the structure, which DFT may not use (16 atoms): 9 s on 4 vCPUs (AMD EPYC).", "The learned potential PET-OMat, screening and relaxations of candidate slabs, 4 runs: from 1.7 min (at most 170 atoms, 1 face) to 8.4 min (at most 112 atoms, 12 faces) on 16 vCPUs (AMD EPYC), summing to 14 min.", "Our DFT code, r²SCAN relaxation in a fixed cell, 5 runs (cell with vacuum): from 37 s (32 atoms, 25 k-points, 5 steps) to 2.1 min (32 atoms, 30 k-points, 6 steps) on 16 vCPUs, summing to 6.6 min.", "Our DFT code, r²SCAN single point, 8 runs: from 17 s (16 atoms, 490 k-points) to 2.8 min (48 atoms, 35 k-points, cell with vacuum) on 16 vCPUs (AMD EPYC), summing to 9.1 min.", "Together these used 8.0 vCPU-hours.", "These runs were for 5 cuts of its faces together."]}}